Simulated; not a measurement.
{"material": "P6/mmm YbSi₂(11-21) on Cmcm SrSn(010)", "family": "joints between two conductors", "design": {"substrate": "SrSn", "film": "YbSi2", "fit": 1}, "method": "One abrupt interface between two stoichiometric slabs in vacuum, at 0 K, with the film strained to the substrate. Indices are on the axes of each space group's standard setting. Each crystal was relaxed beforehand in r²SCAN+rVV10 in VASP. The learned potential PET-MAD ranked its faces and endings, and with D3 chose the arrangement, and but for magnetic metals and some other magnets set the film's thinning and inner displacements and each slab's far face, which DFT holds as they are. r²SCAN+rVV10 in our DFT code (PAW, 480 eV, dipole correction) relaxed up to 6 Å on each side of the interface, and the same atoms of each slab alone, for up to three pairs of endings. The values are those of the pair with the highest work of separation less the cost of its two cuts, which is the potential's less what the bare slabs gain in DFT.", "check_against_measurements": {"summary": "The works were compared with published values for 30 pairs. The 6 pairs of solid elements, whose values rest on estimated surface energies, were 0.27 J/m² off (root mean square), but the 24 of a metal on a carbide, nitride or boride, mostly measured as liquid drops and then raised by 28% (the median by which the solid metals' calculated surface energies exceed their liquids' measured surface tensions), were 1.3 J/m² too high on average, and their differences hardly beat predicting none (1.15 against 1.26 J/m²). The work functions of 41 faces, nearly all of elements, were 0.31 eV off, and 0.11 eV too low on average. Works between other compounds, and the distance, are unchecked. About a fifth of the library was added after this comparison: most of its magnets, ordered alloys and semimetals, every crystal of over 24 atoms, and those with Pr, Nd or a noble gas.", "properties": {"work of separation": {"bar": "missed, with an error in a change of 1.18 J/m², against a bar of 0.45 and 1.44 for predicting no change", "least_change_taken_as_resolved": "1.45 J/m²"}, "contact potential": {"bar": "missed, with an error in a change of 0.41 eV, against a bar of 0.30 and 0.82 for predicting no change", "least_change_taken_as_resolved": "0.45 eV"}}}, "warnings": ["Nothing tests how far the two crystals would react in time, or whether this interface could be grown. Other faces, endings or oxygen contents can give very different values."], "substrate": {"formula": "SrSn", "space_group": "Cmcm", "lattice_lengths_A": [5.071, 12.067, 4.5], "face": "(010)", "cells_in_the_ending": 1, "outer_planes_before_relaxing": "Sr, Sn at 0.7 Å, Sn at 2.6 Å", "on_the_relaxed_bare_face": "each element's outermost atom lies at a depth of 0.0 Å for Sr and 0.5 Å for Sn", "bare_work_function_eV": 2.07}, "film": {"formula": "YbSi2", "space_group": "P6/mmm", "lattice_lengths_A": [3.996, 3.996, 4.191], "face": "(11-21)", "cells_in_the_ending": 1, "outer_planes_before_relaxing": "Si₂, Yb at 0.9 Å, Si₂ at 1.8 Å, Yb at 2.7 Å", "on_the_relaxed_bare_face": "each element's outermost atom lies at a depth of 0.0 Å for Si and 0.9 Å for Yb", "note": "The lattice lengths are the unstrained crystal's, and the bare levels the strained film's.", "bare_work_function_eV": 4.89}, "fit": "3 cells of YbSi₂(11-21) on 4 of SrSn(010), with [11-2-6] along [001], in 91.3 Å² and 95 atoms; the film is strained by −2.3% and −3.1% in the plane and +3.0% along its normal", "values": {"work_of_separation_J_per_m2": 1.13, "shortest_distance_across_A": 3.04, "contact_potential_eV": 2.82}, "standard_errors": {}, "definitions": {"work_of_separation_J_per_m2": "The energy to part the interface into two relaxed slabs, with the film still strained.", "shortest_distance_across_A": "The shortest distance between an atom of the substrate and one of the film.", "contact_potential_eV": "The film's work function less the substrate's, on the bare faces that join."}, "search": ["the learned potential PET-MAD, with D3's dispersion, relaxed 32 placings of 2 pairs of endings, and has a work of separation of 1.06 J/m² for this one", "SrSn ends, before relaxing and in one cell of its face, in Sr, Sn at 0.7 Å, Sn at 2.6 Å", "YbSi₂ ends, before relaxing and in one cell of its face, in Si₂, Yb at 0.9 Å, Si₂ at 1.8 Å, Yb at 2.7 Å", "the potential has no spin, and was given Ca in place of Yb"], "other_endings": ["in the same DFT with YbSi₂ ending in Yb, Si₂ at 0.9 Å, Yb at 1.8 Å, Si₂ at 2.7 Å, which ranks 0.13 J/m² behind: contact potential +0.69 eV and work of separation 1.00 J/m², with a bare work function of 2.76 eV for YbSi₂ and Si–Sr nearest across (its joined cell's furthest atom, of Yb, moved 0.41 Å)"], "bonding": "shortest distance across 3.04 Å (Si–Sn, the film's atom first); contacts within 1.17 times their covalent radii and 0.7 Å of both atoms' shortest: Si–Sr 17.5 per nm² at 3.15–3.56 Å, Yb–Sr 2.2 per nm² at 3.64 Å", "structure": {"cell_A": [[-8.999, 0.0, 0.0], [-4.5, -10.142, 0.0], [0.0, 0.0, 38.4]], "symbols": "Sr Sn Sn Sr Sr Sn Sn Sr Sr Sn Sn Sr Sr Sn Sn Sr Sr Sn Sn Sr Sr Sn Sn Sr Sr Sn Sn Sr Sr Sn Sn Sr Yb Si Si Yb Si Si Yb Si Si Yb Si Si Yb Si Si Yb Si Si Yb Si Si Yb Si Si Yb Si Si Yb Si Si Yb Si Si Yb Si Si Yb Si Si Yb Si Si Yb Si Si Yb Si Si Yb Si Si Yb Si Si Yb Si Si Yb Si Si Yb Si Si", "substrate_atoms": 32, "positions_from_the_learned_potential_A": [[-7.87, -2.53, 7.53], [-10.12, -10.14, 8.04], [-7.87, -5.07, 10.0], [-5.63, -2.53, 10.71], [-7.84, -5.08, 13.49], [-5.63, -2.49, 14.03], [-7.92, -2.5, 15.9], [-10.22, -10.08, 16.64], [-3.37, -2.53, 7.53], [-5.62, -10.14, 8.04], [-3.37, -5.07, 10.0], [-1.13, -2.53, 10.71], [-3.45, -5.09, 13.49], [-10.13, -2.58, 14.02], [-3.4, -2.54, 15.9], [-1.18, -0.47, 17.4], [-7.87, -7.6, 7.53], [-5.62, -5.07, 8.04], [-7.87, -10.14, 10.0], [-5.63, -7.6, 10.71], [-7.84, -10.13, 13.48], [-5.67, -7.62, 14.1], [-7.79, -7.6, 16.07], [-5.67, -4.53, 17.41], [-3.37, -7.6, 7.53], [-10.12, -5.07, 8.04], [-12.37, -10.14, 10.0], [-10.12, -7.6, 10.71], [-12.45, -10.11, 13.48], [-10.1, -7.61, 14.14], [-3.54, -7.59, 16.05], [-10.21, -5.13, 16.65], [-11.48, -7.56, 30.87], [-4.33, -5.35, 30.22], [-13.33, -9.77, 30.21], [-6.21, -7.56, 29.21], [-12.57, -8.72, 28.26], [-3.57, -6.42, 28.26], [-9.84, -7.57, 27.33], [-7.17, -8.71, 26.42], [-7.17, -6.43, 26.42], [-4.5, -7.57, 25.48], [-6.34, -5.33, 24.55], [-6.34, -9.81, 24.55], [-8.16, -7.57, 23.64], [-5.5, -8.72, 22.64], [-5.5, -6.42, 22.64], [-11.84, -7.57, 21.76], [-4.68, -5.38, 20.7], [-4.68, -9.75, 20.69], [-6.46, -7.56, 19.75], [-12.55, -8.74, 18.84], [-3.56, -6.39, 18.85], [-2.48, -0.8, 30.87], [-8.83, -8.73, 30.22], [-4.33, -3.01, 30.21], [-6.21, -0.8, 29.21], [-3.57, -1.96, 28.26], [-8.07, -9.8, 28.26], [-0.84, -0.81, 27.33], [-7.17, -1.95, 26.42], [-11.67, -9.81, 26.42], [-4.5, -0.81, 25.48], [-10.84, -8.72, 24.55], [-6.34, -3.05, 24.55], [-8.16, -0.8, 23.62], [-5.47, -1.98, 22.69], [-9.97, -9.81, 22.7], [-2.84, -0.82, 21.74], [-9.18, -8.71, 20.82], [-4.65, -3.07, 20.79], [-6.48, -0.86, 20.03], [-3.92, -2.0, 18.8], [-8.26, -9.81, 19.02], [-6.98, -4.18, 30.87], [-8.83, -1.97, 30.22], [-8.83, -6.39, 30.21], [-10.71, -4.18, 29.21], [-8.07, -5.34, 28.26], [-8.07, -3.03, 28.26], [-5.34, -4.19, 27.33], [-2.67, -5.33, 26.42], [-2.67, -3.04, 26.42], [-9.0, -4.19, 25.48], [-1.84, -1.95, 24.55], [-10.84, -6.43, 24.55], [-3.67, -4.2, 23.63], [-9.98, -5.32, 22.7], [-9.97, -3.01, 22.69], [-7.34, -4.16, 21.75], [-9.14, -1.91, 20.78], [-9.19, -6.41, 20.81], [-1.98, -4.12, 20.02], [-8.25, -5.3, 19.03], [-8.42, -2.98, 18.79]], "relaxed_positions_A": [[-7.87, -2.53, 7.53], [-10.12, -10.14, 8.04], [-7.87, -5.07, 10.0], [-5.63, -2.53, 10.71], [-7.83, -5.05, 13.5], [-5.62, -2.47, 14.01], [-7.89, -2.52, 15.91], [-10.18, -10.06, 16.72], [-3.37, -2.53, 7.53], [-5.62, -10.14, 8.04], [-3.37, -5.07, 10.0], [-1.13, -2.53, 10.71], [-3.42, -5.07, 13.52], [-10.12, -2.6, 14.0], [-3.37, -2.53, 15.92], [-1.11, -0.44, 17.46], [-7.87, -7.6, 7.53], [-5.62, -5.07, 8.04], [-7.87, -10.14, 10.0], [-5.63, -7.6, 10.71], [-7.83, -10.15, 13.51], [-5.64, -7.6, 14.05], [-7.75, -7.6, 16.01], [-5.61, -4.58, 17.45], [-3.37, -7.6, 7.53], [-10.12, -5.07, 8.04], [-12.37, -10.14, 10.0], [-10.12, -7.6, 10.71], [-12.42, -10.13, 13.51], [-10.09, -7.6, 14.13], [-3.48, -7.6, 16.0], [-10.17, -5.14, 16.73], [-11.64, -7.56, 30.82], [-4.49, -5.35, 30.16], [-13.49, -9.77, 30.16], [-6.37, -7.56, 29.15], [-12.73, -8.72, 28.2], [-3.73, -6.41, 28.21], [-10.0, -7.57, 27.28], [-7.33, -8.71, 26.36], [-7.33, -6.42, 26.37], [-4.66, -7.57, 25.42], [-6.5, -5.33, 24.5], [-6.5, -9.81, 24.5], [-8.26, -7.56, 23.65], [-5.56, -8.73, 22.67], [-5.56, -6.42, 22.67], [-11.87, -7.57, 21.86], [-4.66, -5.4, 20.78], [-4.65, -9.74, 20.78], [-6.48, -7.57, 19.97], [-12.47, -8.74, 18.97], [-3.49, -6.41, 18.97], [-2.64, -0.8, 30.82], [-8.99, -8.73, 30.16], [-4.49, -3.01, 30.16], [-6.37, -0.8, 29.15], [-3.73, -1.96, 28.2], [-8.23, -9.79, 28.21], [-1.0, -0.8, 27.28], [-7.33, -1.95, 26.36], [-11.83, -9.8, 26.37], [-4.66, -0.81, 25.42], [-11.0, -8.71, 24.5], [-6.5, -3.04, 24.5], [-8.26, -0.8, 23.66], [-5.54, -1.99, 22.71], [-10.02, -9.82, 22.74], [-2.87, -0.82, 21.82], [-9.25, -8.72, 20.85], [-4.66, -3.07, 20.85], [-6.46, -0.86, 20.15], [-3.85, -2.02, 18.9], [-8.19, -9.84, 19.15], [-7.14, -4.18, 30.82], [-8.99, -1.97, 30.16], [-8.99, -6.39, 30.16], [-10.87, -4.18, 29.15], [-8.23, -5.34, 28.2], [-8.23, -3.03, 28.21], [-5.5, -4.18, 27.28], [-2.83, -5.33, 26.36], [-2.83, -3.04, 26.37], [-9.16, -4.19, 25.42], [-2.0, -1.95, 24.5], [-11.0, -6.43, 24.5], [-3.76, -4.19, 23.66], [-10.04, -5.31, 22.72], [-10.03, -3.0, 22.71], [-7.37, -4.17, 21.82], [-9.15, -1.93, 20.84], [-9.25, -6.41, 20.84], [-1.97, -4.13, 20.14], [-8.18, -5.29, 19.16], [-8.34, -2.97, 18.88]], "largest_force_eV_per_A": 0.027}, "run_times": ["structure search with the learned potential PET-MAD and D3 (95 atoms): 147 s on 16 vCPUs (AMD EPYC).", "r²SCAN+rVV10 relaxation of a slab in our DFT code, 4 runs (63 to 95 atoms): 262 to 881 s each on 16 vCPUs (AMD EPYC, Intel Xeon).", "r²SCAN+rVV10 single point of a slab in our DFT code, 5 runs (32 to 95 atoms): 183 to 2,002 s each on 16 vCPUs (AMD EPYC, Intel Xeon).", "r²SCAN+rVV10 relaxation of a slab in our DFT code (32 atoms): 38 s on 16 vCPUs (AMD EPYC)."]}